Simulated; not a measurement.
{"formula": "BiN2F3", "space_group": "P2_1/m", "property": "point defect", "of": {"defect": "F vacancy", "site": ["F", "4f", -0.0654, 0.0556, 0.8206]}, "method": {"name": "r²SCAN+rVV10 supercell at one k-point, searched from several starting structures in PBEsol, corrected for its size, and set against HSE06's band edges", "program": "VASP 6.6.1, with our DFT code for the band edges and the permittivity, and pydefect 0.10.1 for the correction", "known_error": "Seven anion vacancies' levels were 0.6 eV from measured ones on average; formation energies were 0.5 eV off for Schottky and Frenkel pairs, nearly all in halides, and a like calculation of neutral oxygen vacancies was 0.8 eV off."}, "notes": ["Charges from +3 to −1 were calculated, in a supercell of 48 atoms whose images lie 9.8 Å apart. There, at one mean-value k-point, away from Γ, VASP relaxed 13 defect structures with PBEsol, and then, with r²SCAN+rVV10, the best at each charge that the defect held. A relaxation stops, often at its first step in the second functional, once it is predicted to gain under 4 meV more in the first or 8 meV in the second, and that gain is counted. One that runs out of steps may have up to 50 meV left. The size correction (after Kumagai and Oba) uses a static permittivity of 2.7 to 15.5 by axis. Of two sites it is on the one that is lowest at a charge of +1, by 0.38 eV in PBEsol. Its other charges were started only there, and on another site its levels may differ.", "Only the nearest neighbours are listed, so longer bonds may be left out.", "The remaining notes are on the crystal's structure and ground state.", "Without spin–orbit coupling, the gap in r²SCAN+rVV10 of a compound of Pb, Bi or Po can be far wider than the real one, as it is in PbTe and Bi₂Te₃.", "With spin–orbit coupling a gap in r²SCAN+rVV10 is usually too narrow, so it needn't be nearer the real one than the gap without."], "caution": "Some of these results are doubtful; see the notes after them.", "values": {"stable_charges": null, "transition_levels": null, "formation_energy_with_fermi_level_at_valence_band_top_eV": null, "formation_energy_with_fermi_level_in_mid_gap_eV": null}, "structure": {"cell": {"a": 4.421, "b": 7.145, "c": 6.659, "beta": 86.03}, "sites": [["Bi", "2e", -0.0869, 0.25, 0.0629], ["N", "2e", 0.257, 0.25, 0.4631], ["N", "2e", 0.4801, 0.25, 0.5246], ["F", "2e", 0.399, 0.25, -0.0042], ["F", "4f", -0.0654, 0.0556, 0.8206]], "relaxed_in": "r²SCAN+rVV10", "starting_structure": "a calculated one from the Alexandria database"}, "ground_state": {"method": "r²SCAN+rVV10", "program": "our DFT code", "energy_above_hull_meV_per_atom": 102, "magnetic_order": "none"}, "notes_on_the_results": {"notes": ["The band edges are HSE06's, by our DFT code, 6.3 eV apart. Aligned by the mean electrostatic potential, HSE06's valence-band top lies 0.57 eV below r²SCAN+rVV10's, and its conduction-band bottom 0.40 eV above r²SCAN+rVV10's, whose gap is 5.33 eV with the supercell's settings. These values leave out spin–orbit coupling, which narrows the ground state's gap by 0.61 eV. Unless it is said below, a deep level stays put while those edges move, so its depth changes by that edge's shift.", "The defect's levels aren't settled, since at a charge of +3 and +2 the whole cell rearranged.", "The study goes on without counting those runs of the defect, so none of the numbers below is settled. That leaves no calculated state at a charge of +3 and +2, though one there may be stable. It may lie far lower, so any formation energy below may be far too high, and any charge beyond those that were calculated is a guess. As the Fermi level rises through the gap, the defect's charge goes from +1 to 0, then −1. (+1/0) lies 4.30 eV above the valence-band top and 2.01 eV below the conduction-band bottom. (0/−1) lies 4.61 eV above the valence-band top and 1.70 eV below the conduction-band bottom.", "At a charge of +1, one F atom nearby moves 1.2 Å, to lie between two empty sites, and then has 2 Bi at 2.20 Å. At a charge of 0, with one unpaired electron and 75% of the atoms' spin on one Bi, its 2 nearest Bi (at first 2.13 to 2.43 Å away) move by up to 0.1 Å outwards and 0.2 Å inwards. At a charge of −1, its 2 nearest Bi (at first 2.13 to 2.43 Å away) move by 0.1 to 0.4 Å inwards.", "Formation energy, not settled: 0.09 eV with the Fermi level in mid-gap (−3.07 eV at the valence-band top and −0.47 eV at the conduction-band bottom), with a chemical potential, counted from the element at 0 K, of −3.56 eV for F, in equilibrium with elemental Bi and solid BiF₃ from the Materials Project. By these energies the crystal can't form from F₂ and N₂ at 1000 K and 1 bar (−1.09 eV for F and −1.03 eV for N), so, of the growths that its competing phases allow, the one that needs the least of those gases is taken, whether or not it is the best. Under the conditions that favour it least, it costs 2.47 eV more. Where the energy is below zero, the defect would form until it had moved the Fermi level. These energies put the crystal 86 meV per atom above its competing phases of other formulas, so it is taken as level with them, which narrows the chemical potentials' range or fixes them.", "At a charge of 0 the defect can capture a hole from the valence-band top, which frees 4.30 eV. Its luminescence isn't settled, since its levels aren't, so these numbers are only for information. The atoms then move, by 18.6 amu^½ Å in mass-weighted distance, and give 2.05 eV to phonons, so the emission peaks at 2.25 eV. Of that relaxation, 0.56 eV is the correction for the cell's size, mostly for the ions' polarisation beyond it. The motion and its forces are only those within the cell. By the forces that set off that motion, the phonons' mean energy is 31 meV, and so the Huang–Rhys factor is 67. That makes the band 0.59 eV wide at half its height in the cold, and 0.81 eV at 300 K. The two states' parabolas cross 0.62 eV up, which is the classical barrier to capture without light. Any error in HSE06's gap passes into these energies.", "At a charge of +3 and +2 at least one starting structure didn't settle, or rearranged the whole cell, and is left out.", "These further numbers aren't settled. States at a charge of +3 and +2 aren't counted, since the whole cell rearranged. If they are counted, then by r²SCAN+rVV10's own states, at +3, +2, +1, 0 and −1, (+3/+1) lies 0.53 eV above the valence-band top, and the uncounted state at a charge of +2 misses being stable by 0.09 eV.", "The remaining notes are on the crystal's structure and ground state.", "The crystal's relaxation moved far from the starting structure."]}, "run_times": {"this_property": ["Our DFT code, r²SCAN single point, 2 runs (12 atoms): 8 s (48 k-points) and 14 s (200 k-points) on 4 vCPUs (AMD EPYC).", "Our DFT code, r²SCAN single point with band energies (12 atoms, 48 k-points, bands at 120 k-points): 10 s on 16 vCPUs (AMD EPYC).", "Our DFT code, r²SCAN single point with band energies, 2 runs (12 atoms, 48 k-points): 9 s (bands at 27 k-points) and 9 s (bands at 15 k-points) on 4 vCPUs (AMD EPYC).", "Our DFT code, HSE06 single point with band energies (12 atoms, 24 k-points, bands at 3 k-points): 52 s on 16 vCPUs (Intel Xeon).", "Our DFT code, r²SCAN single point with band energies (12 atoms, 84 k-points, bands at 4 k-points): 10 s on 4 vCPUs (Intel Xeon).", "Our DFT code, r²SCAN DFPT Γ-point phonons, permittivity and Born charges with their ground state (12 atoms, 48 k-points, further k-points of its own for the field's response): 19 s on 16 vCPUs (AMD EPYC).", "pydefect, finite-size charge corrections, 17 runs: 2 to 3 s each on 4 vCPUs (AMD EPYC), summing to 46 s.", "Its runs, timed or not, include those on the perfect crystal, and any on an element, but not those behind its hull of competing phases."]}}